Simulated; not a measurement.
{"formula": "Cs2PtAs2S6", "space_group": "P-3", "property": "spin–orbit splittings at the band edges", "method": {"name": "r²SCAN with spin–orbit coupling", "program": "dft", "known_error": "In our tests on 11 semiconductors with no atom heavier than tellurium, r²SCAN's split-off energies were typically 5% under the measured ones (in Carrier and Wei, arXiv:cond-mat/0403409), while its gaps are usually too narrow, and its spin splittings have had only one test against measurement (Sakano et al., arXiv:1205.3005)."}, "notes": ["The bands, and so the gap, were made self-consistent with spin–orbit coupling, with no atom moved.", "The crystal has an inversion, which with time reversal keeps every level twofold, so no band's spins are split."], "caution": "The crystal's structure or ground state is in some doubt; see the notes after the results.", "values": {"r²SCAN_gap_without_the_coupling_eV": 0.92, "r²SCAN_gap_with_the_coupling_eV": 0.96, "valence_top_at": "A", "conduction_bottom_at": "M", "valence_spin_splitting_meV": 0, "valence_spin_splitting_coefficient_α_eV_Å": 0, "conduction_spin_splitting_meV": 0, "conduction_spin_splitting_coefficient_α_eV_Å": 0}, "structure": {"cell": {"a": 6.574, "c": 7.727}, "sites": [["Cs", "2d", "1/3", "2/3", 0.4107], ["Pt", "1a", 0, 0, 0], ["As", "2d", "1/3", "2/3", 0.9558], ["S", "6g", 0.1285, 0.3265, 0.8066]], "relaxed_in": "r²SCAN+rVV10", "starting_structure": "a calculated one, made by putting other elements into a structure from the Materials Project or the Crystallography Open Database and relaxing it with the learned potential PET-OMat"}, "ground_state": {"method": "r²SCAN+rVV10", "program": "dft", "energy_above_hull_meV_per_atom": 17, "magnetic_order": "none"}, "notes_on_the_results": {"notes": ["Without the coupling, neither edge is a threefold level that lies clear of the other bands, so no split-off energy is given.", "The remaining notes are on the crystal's structure and ground state.", "At its size, the gap in r²SCAN+rVV10 is typically 20 to 40% too narrow, by our tests, and can be under half the real one."]}, "run_times": {"this_property": ["r²SCAN single point, 2 runs (11 atoms): 13 s (36 k-points) and 14 s (150 k-points) on 4 vCPUs (Intel Xeon).", "r²SCAN single point with band energies (11 atoms, 81 k-points, bands at 95 k-points): 14 s on 16 vCPUs (Intel Xeon).", "r²SCAN single point with band energies (11 atoms, 81 k-points, bands at 23 k-points): 16 s on 4 vCPUs (Intel Xeon).", "r²SCAN+SOC single point with band energies (11 atoms, 4×4×4 k-mesh, with a search for the band edges over many further k-points): 10 s on 16 vCPUs (Intel Xeon).", "Together these used 9.3 vCPU-minutes."]}}